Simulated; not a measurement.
{"formula": "MgNiAl4O8", "space_group": "R3m", "property": "piezoelectric response", "method": {"name": "r²SCAN+U (U = 2.4 eV on Ni), from the Berry phases and stresses of strained cells, the Born charges and the vibrations at Γ, at 0 K, with those charges from Berry phases, and with the electronic permittivity in HSE06, in its magnetic order", "program": "dft", "known_error": "In our tests of r²SCAN on three crystals like wurtzite, d₃₃ was 2 to 20% from the measured one, and a soft crystal's coefficients, or those whose electrons' and atoms' parts largely cancel, can be much further off; none of those tests was on a magnet."}, "notes": ["Perturbation theory here doesn't take r²SCAN with spin, so the electronic permittivity, on which k² and g rest in part, is HSE06's. In our tests HSE06's electronic permittivity was 5% below the measured one in MnO, and 7 to 25% below PBEsol+U's in four oxides.", "The coefficients are the independent ones of one domain, in Voigt's notation, with x along a and y in the plane of a and b. e is for a held strain, and d for a free crystal. Both change sign in the inverted crystal.", "The remaining notes are on the crystal's structure and ground state.", "In our tests on oxides of divalent Mn or Ni, the gap in r²SCAN with a U was mostly too narrow, by up to 1.8 eV.", "r²SCAN+U can choose the wrong magnetic order, or give one to a crystal that really has none."], "caution": "Some of these results are doubtful; see the notes after them.", "structure": {"cell": {"a": 5.691, "c": 14.063}, "sites": [["Mg", "3a", 0, 0, 0], ["Ni", "3a", 0, 0, 0.3759], ["Al", "3a", 0, 0, 0.7565], ["Al", "9b", 0.1624, 0.8376, 0.2114], ["O", "3a", 0, 0, 0.1376], ["O", "3a", 0, 0, 0.6229], ["O", "9b", 0.1612, 0.8388, 0.4693], ["O", "9b", 0.1797, 0.8203, 0.9494]], "relaxed_in": "r²SCAN+U (U = 2.4 eV on Ni)", "starting_structure": "a calculated one from the Alexandria database"}, "values": {"largest_longitudinal_e_C_per_m2": 0.39, "largest_longitudinal_d_pC_per_N": 1.3, "largest_shear_d_pC_per_N": 2.3, "size_of_hydrostatic_d_pC_per_N": 0.3, "largest_longitudinal_g_mV_m_per_N": 17.2, "largest_thickness_coupling_k2_percent": 0.5, "largest_shear_thickness_coupling_k2_percent": 1.0, "largest_clamped_film_e31f_C_per_m2": 0.35, "largest_harvesting_figure_GPa": 1.7, "e_C_per_m2": {"e15": -0.21, "e22": 0.26, "e31": -0.12, "e33": 0.39}, "d_pC_per_N": {"d15": -1.7, "d22": 0.8, "d31": -0.5, "d33": 1.3}, "elastic_constants_GPa": {"C11": 384, "C12": 128, "C13": 114, "C33": 393, "C44": 91.2, "C14": 34.9}}, "ground_state": {"method": "r²SCAN+U", "program": "dft", "energy_above_hull_meV_per_atom": 36, "magnetic_order": "antiferromagnetic"}, "notes_on_the_results": {"notes": ["The longitudinal e is largest in size along c, at +0.39 C/m². Of that, +0.09 comes from the electrons with the atoms held, and +0.30 from the atoms' shifts, to which the vibration at 264 cm⁻¹ (46% Ni, 22% Mg, 17% Al and 16% O, by kinetic energy) gives +0.17.", "A plate's most nearly longitudinal thickness vibration has a coupling k² of up to 0.5%, with the plate's normal along c. Along it, the static permittivity with the cell held is 8.4, and the stiffness against stretching is 393 GPa. A shear thickness vibration's k² is up to 1.0%, with the normal along a. Its motion is along (x, y, z) = (0.00, 0.85, 0.52), with an e of 0.33 C/m² in size and a stiffness at zero field of 149 GPa. The static permittivity along that normal is 8.4.", "In a film that its substrate holds in the plane, the transverse coefficient e₃₁,f, which is the charge on its faces for a stretch in the plane, is up to 0.35 C/m² in size, with the film's normal along (x, y, z) = (0.00, 0.81, 0.59). With that normal, e₃₁,f is +0.35 C/m² for a stretch along (x, y, z) = (0.00, −0.59, 0.81), against −0.28 for one across that. Of the +0.35, +0.05 comes from the electrons with the atoms held, and +0.30 from the atoms' shifts, to which the vibration at 400 cm⁻¹ (85% O and 11% Al, by kinetic energy) gives +0.43. The harvesting figure e₃₁,f²/ε is up to 1.7 GPa, with the normal along (x, y, z) = (0.00, 0.81, 0.59), where the film's relative permittivity is 8.4.", "In size, the largest longitudinal d is 1.3 pC/N, along c. The largest voltage coefficient g of a plate with electrodes on its faces, which is d over the free crystal's permittivity, both along its normal, is 17.2 mV m/N, along c. The largest shear coefficient of any cut is 2.3 pC/N in size, with the field along a, and the shear in a plane that contains the field. The hydrostatic coefficient, which is the polarisation that an equal pressure on all sides gives, is 0.3 pC/N in size. For a field along the polar axis, in whichever sense gives the larger result, the least of the three principal strain coefficients is −0.5 pC/N. That is no further from zero than its error of 0.8 pC/N, so its sign isn't settled.", "For comparison, the crystal was relaxed again and calculated wholly in PBEsol, with a U of 6.2 eV on Ni. Its volume there is 0.6% larger. Its gap on the k-mesh is then 3.65 eV. That gives a largest longitudinal e of 0.39 C/m² and d of 1.4 pC/N. That relaxation, and any run in PBEsol with phonons or Berry phases, count in this record's times, but not in its values."]}, "run_times": {"this_property": ["r²SCAN+U finite-difference Γ-point phonons with their ground state (28 atoms, 32 k-points, spin-polarised): 1.7 min on 16 vCPUs (AMD EPYC).", "r²SCAN+U single point with Berry-phase polarisation (28 atoms, 4×4×4 k-mesh, spin-polarised): 19 s on 4 vCPUs (Intel Xeon).", "r²SCAN+U single point with Berry-phase polarisation, 27 runs (28 atoms, spin-polarised): from 8 s to 44 s (both of those: 4×4×4 k-mesh) on 16 vCPUs, summing to 8.5 min.", "HSE06 single point (28 atoms, 16 k-points, spin-polarised): 14 s on 16 vCPUs (AMD EPYC).", "HSE06 DFPT permittivity and Born charges with their ground state (28 atoms, 16 k-points, further k-points of its own for the field's response, spin-polarised): 2.1 min on 32 vCPUs (Intel Xeon).", "PBEsol+U single point (28 atoms, 32 k-points, spin-polarised): 11 s on 4 vCPUs (Intel Xeon).", "PBEsol+U single point (28 atoms, 196 k-points, spin-polarised): 10 s on 16 vCPUs (AMD EPYC).", "PBEsol+U relaxation (28 atoms, 32 k-points, spin-polarised, 6 steps): 10 s on 16 vCPUs (Intel Xeon).", "PBEsol+U single point with band energies, 2 runs (28 atoms, 196 k-points, spin-polarised): 20 s (bands at 47 k-points) and 23 s (bands at 29 k-points) on 16 vCPUs.", "PBEsol+U DFPT Γ-point phonons, permittivity and Born charges with their ground state (28 atoms, 32 k-points, further k-points of its own for the field's response, spin-polarised): 1.9 min on 16 vCPUs (Intel Xeon).", "PBEsol+U single point with Berry-phase polarisation (28 atoms, 5×5×5 k-mesh, spin-polarised): 30 s on 4 vCPUs (Intel Xeon).", "PBEsol+U single point with Berry-phase polarisation, 4 runs (28 atoms, 5×5×5 k-mesh, spin-polarised): 12 to 22 s each on 16 vCPUs, summing to 68 s.", "Together these used 5.0 vCPU-hours."]}}